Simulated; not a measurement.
{"formula": "PdGe12Si16P3", "space_group": "P1", "property": "Bader charges", "method": {"name": "r²SCAN, with Bader's analysis of the density", "program": "our DFT code", "known_error": "In our tests on over 100 crystals, our DFT code's and VASP's mean charges of an element differed by 0.01 e in the median, and by about 0.3 e at most, in perchlorates, where our DFT code's match a calculation with all the electrons."}, "notes": ["Sites are numbered by element in the order of the structure's list, and are given only where an element's atoms differ by 0.05 e or more.", "A Bader charge is not an oxidation state: in a salt it's usually smaller, and in an alloy it also counts how the atoms share the space.", "Our own script averages the atoms' charges, and gives any maximum of the density on a bond between two like atoms of a non-metal or metalloid to those atoms.", "Electrons between the atoms, as in an electride, count as an atom's unless the density has a maximum there."], "caution": "The crystal's structure or ground state is in some doubt; see the notes after the results.", "structure": {"cell": {"a": 6.756, "b": 10.237, "c": 10.321, "alpha": 81.17, "beta": 71.14, "gamma": 83.39}, "sites": [["Pd", "1a", -0.0039, 0.0034, -0.0024], ["Ge", "1a", 0.0154, 0.5137, 0.5043], ["Ge", "1a", 0.0213, 0.3914, 0.8912], ["Ge", "1a", 0.0252, 0.1283, 0.6362], ["Ge", "1a", 0.1322, 0.1986, 0.031], ["Ge", "1a", 0.1407, 0.0884, 0.3955], ["Ge", "1a", 0.1439, 0.3397, 0.6541], ["Ge", "1a", 0.5094, 0.7021, 0.4438], ["Ge", "1a", 0.5099, 0.199, 0.959], ["Ge", "1a", 0.5192, 0.5778, 0.8224], ["Ge", "1a", 0.638, 0.1462, 0.7189], ["Ge", "1a", 0.6455, 0.2771, 0.3357], ["Ge", "1a", 0.6454, 0.6548, 0.2041], ["Si", "1a", 0.0191, 0.7681, 0.7538], ["Si", "1a", 0.0185, 0.8842, 0.3744], ["Si", "1a", 0.0244, 0.2665, 0.2532], ["Si", "1a", 0.0226, 0.6442, 0.1298], ["Si", "1a", 0.132, 0.7189, 0.5249], ["Si", "1a", 0.133, 0.8498, 0.1422], ["Si", "1a", 0.1419, 0.6, 0.8991], ["Si", "1a", 0.1402, 0.4686, 0.2695], ["Si", "1a", 0.4982, 0.8323, 0.0729], ["Si", "1a", 0.5079, 0.9476, 0.6889], ["Si", "1a", 0.5104, 0.4504, 0.1933], ["Si", "1a", 0.5186, 0.3238, 0.5745], ["Si", "1a", 0.6403, 0.5283, 0.5862], ["Si", "1a", 0.6443, 0.7876, 0.8363], ["Si", "1a", 0.6473, 0.4026, 0.9651], ["Si", "1a", 0.6452, 0.9058, 0.4547], ["P", "1a", 0.149, 0.9566, 0.7739], ["P", "1a", 0.516, 0.07, 0.3137], ["P", "1a", 0.6415, 0.0196, 0.0914]], "relaxed_in": "r²SCAN", "starting_structure": "a calculated one from the Open Quantum Materials Database"}, "values": {"mean_charges_e": {"Pd": -0.49, "Ge": -0.12, "Si": 0.27, "P": -0.8}, "charges_of_unlike_sites_e": {"Ge1": -0.29, "Ge2": -0.18, "Ge3": 0.19, "Ge4": 0.06, "Ge5": -0.09, "Ge6": -0.09, "Ge7": -0.26, "Ge8": 0.08, "Ge9": -0.33, "Ge10": -0.17, "Ge11": -0.13, "Ge12": -0.27, "Si1": 0.5, "Si2": 0.07, "Si3": 0.26, "Si4": 0.08, "Si5": 0.17, "Si6": 0.58, "Si7": 0.17, "Si8": 0.12, "Si9": 0.46, "Si10": 0.56, "Si11": 0.14, "Si12": 0.24, "Si13": 0.26, "Si14": 0.08, "Si15": 0.28, "Si16": 0.41, "P1": -1.12, "P2": -0.72, "P3": -0.57}, "mean_basin_volumes_Å3": {"Pd": 22.5, "Ge": 22.3, "Si": 19.2, "P": 23.1}}, "ground_state": {"method": "r²SCAN", "program": "our DFT code", "energy_above_hull_meV_per_atom": 82, "magnetic_order": "ferromagnetic", "kind_of_order_is_decided_in_this_method": false}, "notes_on_the_results": {"notes": ["The remaining notes are on the crystal's structure and ground state.", "The magnetic order is undecided, since no order with opposed spins was tried. DFT often gives a metal weak moments that the real one lacks, so this one's may not be real."]}, "run_times": {"this_property": ["Our DFT code, r²SCAN single point with Bader charges (32 atoms, 168 k-points, spin-polarised): 4.3 min on 16 vCPUs (AMD EPYC)."]}}